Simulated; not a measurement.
{"formula": "CaPbMgCl6", "space_group": "P-31c", "property": "refractive index and optical absorption", "method": {"name": "r²SCAN+rVV10 by independent particles, moved to HSE06's gap, without excitons, local fields, phonons or spin–orbit coupling", "program": "dft", "known_error": "In our tests on 54 crystals with direct gaps over 1.2 eV, it missed the refractive index measured below the gap by 3% on average, while Abbe numbers were about a quarter too high, and absorption near the edge was often only half the measured."}, "notes": ["If p, d or f levels of Pb form a band edge, spin–orbit coupling mixes them, which can shrink the spread between polarisations.", "The onsets share the error of HSE06's gap. In our tests on ten halides of Tl or Pb, HSE06 without spin–orbit coupling missed the measured gap by 0.3 eV on average, either way.", "In our tests on five halides of Tl or Pb, HSE06's gap with the coupling was 0.4 to 1.0 eV narrower than the measured one.", "The remaining notes are on the crystal's structure and ground state.", "Without spin–orbit coupling, the gap in r²SCAN+rVV10 of a halide of Tl or Pb is typically about 10% too narrow.", "With spin–orbit coupling a gap in r²SCAN+rVV10 is usually too narrow, so it needn't be nearer the real one than the gap without."], "caution": "Some of these results are doubtful; see the notes after them.", "values": {"refractive_index_at_long_wavelengths": 1.83, "electronic_permittivity": 3.35, "refractive_index_at_589_nm": 1.87, "refractive_index_at_589_nm_by_polarisation": {"across c": 1.88, "along c": 1.86}, "birefringence_at_long_wavelengths": 0.019, "birefringence_at_589_nm": 0.02, "abbe_number": 29, "onset_of_direct_absorption_at_1_per_μm_eV": 5.29, "onset_above_band_gap_eV": 0.07, "onset_of_direct_absorption_at_10_per_μm_eV": 5.52, "direct_absorption_at_589_nm_per_μm": 0, "efficiency_of_an_ideal_solar_cell_0.5_μm_thick_by_direct_absorption_percent": 0.0}, "structure": {"cell": {"a": 6.75, "c": 12.163}, "sites": [["Ca", "2c", "1/3", "2/3", 0.25], ["Pb", "2b", 0, 0, 0], ["Mg", "2d", "2/3", "1/3", 0.25], ["Cl", "12i", 0.0237, 0.3693, 0.6313]], "relaxed_in": "r²SCAN+rVV10", "starting_structure": "a calculated one from the Alexandria database"}, "ground_state": {"method": "r²SCAN+rVV10", "program": "dft", "energy_above_hull_meV_per_atom": 34, "magnetic_order": "none"}, "notes_on_the_results": {"notes": ["Every transition is moved up by 0.58 eV, which makes the least direct gap 5.22 eV, as in HSE06. That is also its band gap.", "The transition across r²SCAN+rVV10's least direct gap, at Γ, is allowed: its Kane energy 2|p|²/m is 1.51 eV, as a mean over polarisations (0.00 across c and 4.5 along c).", "Some polarisation reaches 1 per μm at 5.23 eV, and at 5.45 eV all of them do, a spread of 0.22 eV. By axis, it is first reached at 5.45 eV across c and 5.23 eV along c.", "Up to 12 eV, the mean ε₂, smoothed by 0.1 eV, has peaks of 4.6 at 5.9 eV and 5.4 at 7.0 eV.", "Spin–orbit coupling, which is left out, narrows the least direct gap by 0.98 eV, and may move the onsets by as much."]}, "run_times": {"this_property": ["HSE06 single point with band energies (18 atoms, 12 k-points, bands at 4 k-points): 36 s on 16 vCPUs (Intel Xeon).", "r²SCAN+rVV10 single point with independent-particle optics (18 atoms, 48 k-points, 173 bands, k·p interpolation between the k-points): 1.9 min on 4 vCPUs (Intel Xeon).", "r²SCAN+rVV10 single point with independent-particle optics (18 atoms, 48 k-points, 1 k-point for the optics, 59 empty bands): 49 s on 4 vCPUs (Intel Xeon).", "Together these used 21 vCPU-minutes."]}}